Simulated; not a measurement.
{"formula": "K4Au2BiSb", "space_group": "Amm2", "property": "effective masses", "method": {"name": "r²SCAN+rVV10 without spin–orbit coupling or phonons, as the bare bands' conductivity masses, averaged over each edge's carriers at 300 K", "program": "The DFT code and BoltzTraP2 26.3.1", "known_error": "In our tests against HSE06 with spin–orbit coupling, r²SCAN's mean masses were 8% off for the electrons of 12 semiconductors and 13% off for the holes of nine, which were mostly too light."}, "notes": ["A carrier's mass is the harmonic mean over directions.", "The distance to the next band is the least at one k-point, among the states within 0.1 eV of the edge.", "Spin–orbit coupling on its heavy atoms can change the masses markedly.", "Coordinates of k are in the reciprocal axes of the conventional cell.", "The remaining notes are on the crystal's structure and ground state.", "With spin–orbit coupling a gap in r²SCAN+rVV10 is usually too narrow, so it needn't be nearer the real one than the gap without."], "caution": "The crystal's structure or ground state is in some doubt; see the notes after the results.", "values": {"electron_mass_mₑ": 0.35, "electron_masses_by_direction_mₑ": {"along a": 0.17, "along b": 0.66, "along c": 0.81}, "electron_density_of_states_mass_mₑ": 0.44, "effective_density_of_conduction_states_at_300_K_per_cm3": 7.3e+18, "conduction_bottom_at": "Γ", "distance_to_the_next_conduction_band_eV": 0.34, "hole_mass_mₑ": 1.6, "hole_masses_by_direction_mₑ": {"along a": 1.2, "along c": 1.5, "along b": 2.2}, "hole_density_of_states_mass_mₑ": 1.5, "effective_density_of_valence_states_at_300_K_per_cm3": 4.7e+19, "valence_top_at": "zone-boundary point k = (0, 1, 0)", "distance_to_the_next_valence_band_eV": 0.5}, "structure": {"cell": {"a": 6.516, "b": 10.476, "c": 7.861}, "sites": [["K", "4d", 0, 0.1686, 0], ["K", "4e", 0.5, 0.1719, 0.3448], ["Au", "4c", 0.2547, 0, 0.6789], ["Bi", "2a", 0, 0, 0.4013], ["Sb", "2b", 0.5, 0, 0.9493]], "relaxed_in": "r²SCAN+rVV10", "starting_structure": "a calculated one from the Open Quantum Materials Database"}, "ground_state": {"method": "r²SCAN+rVV10", "program": "dft", "energy_above_hull_meV_per_atom": 1, "magnetic_order": "none"}, "notes_on_the_results": {"notes": ["The remaining notes are on the crystal's structure and ground state.", "Spin–orbit coupling narrows the gap in r²SCAN+rVV10 little, if at all. In our tests on such compounds of Pb, Bi or Po, that gap was typically 20 to 30% narrower than HSE06's, which may itself be too wide."]}, "run_times": {"this_property": ["r²SCAN+rVV10 single point with band energies (8 atoms, 36 k-points, bands at 42 k-points): 14 s on 4 vCPUs (AMD EPYC).", "r²SCAN+rVV10 single point with band energies, 5 runs (8 atoms, 36 k-points): from 14 s (bands at 254 k-points) to 36 s (bands at 242 k-points) on 16 vCPUs, summing to 2.0 min.", "BoltzTraP2, band interpolation and Boltzmann transport (8 atoms, 5 bands, 758 irreducible k-points): 20 s on 4 vCPUs (AMD EPYC).", "Together these used 35 vCPU-minutes."]}}